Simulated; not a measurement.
{"formula": "Tl2TeS3", "space_group": "Pnma", "property": "Bader charges", "method": {"name": "r²SCAN+rVV10, with Bader's analysis of the density", "program": "our DFT code", "known_error": "In our tests on over 100 crystals, our DFT code's and VASP's mean charges of an element differed by 0.01 e in the median, and by about 0.3 e at most, in perchlorates, where our DFT code's match a calculation with all the electrons."}, "notes": ["A Bader charge is not an oxidation state: in a salt it's usually smaller, and in an alloy it also counts how the atoms share the space.", "Our own script averages the atoms' charges, and gives any maximum of the density on a bond between two like atoms of a non-metal or metalloid to those atoms.", "The values leave out spin–orbit coupling.", "The remaining notes are on the crystal's structure and ground state.", "The gap in r²SCAN+rVV10 is typically 20 to 30% too narrow, by our tests.", "With spin–orbit coupling a gap in r²SCAN+rVV10 is usually too narrow, so it needn't be nearer the real one than the gap without."], "values": {"mean_charges_e": {"Tl": 0.62, "Te": 1.17, "S": -0.8}, "mean_basin_volumes_Å3": {"Tl": 28.9, "Te": 23.1, "S": 27.4}}, "structure": {"cell": {"a": 8.087, "b": 13.494, "c": 5.981}, "sites": [["Tl", "8d", 0.1771, 0.079, 0.1879], ["Te", "4c", 0.3886, 0.25, 0.7433], ["S", "4c", 0.4241, 0.25, 0.3477], ["S", "8d", 0.0566, 0.1096, 0.6684]], "relaxed_in": "r²SCAN+rVV10", "starting_structure": "a calculated one from the Materials Project"}, "ground_state": {"method": "r²SCAN+rVV10", "program": "our DFT code", "energy_above_hull_meV_per_atom": 0, "magnetic_order": "none"}, "run_times": {"this_property": ["Our DFT code, r²SCAN+rVV10 single point with Bader charges (24 atoms, 60 k-points): 18 s on 16 vCPUs (AMD EPYC)."]}}